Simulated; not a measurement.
{"film": "Ir", "face": "Ir(111)", "precursor": "Ir(C2H4)2(acac)", "co_reactants": ["O3", "H2"], "abbreviations": {"Hacac": "acetylacetone (enol), C5H8O2", "acac": "acetylacetonate, C5H7O2"}, "about": "A calculated cycle of thermal atomic layer deposition (ALD), in growth on one face of the film itself, so it says nothing of nucleation on another material. Its values are calculated, and use a measurement only where they say so. The precursor and the process may never have been tried, and volatility wasn't calculated. * marks an adsorbed species, (g) a gas and (s) a solid. Formulas show which atoms are joined, and no multiple bonds.", "caveat": "In rev-vdW-DF2's tests of this slab with Cl, CO and an adatom, a finer k-mesh than the energies' moved an energy of adsorption by up to 0.02 eV (1.0%), a wider cell (where the site was the same) by 0.05 eV (2.3%), and more held layers by 0.06 eV (2.9%), where the percentages are of those energies' mean size.", "series": ["Thermal ALD on Ir(111) with O3 and then H2, in which the metal's precursor changes", "Thermal ALD on Ir(111) from Ir(C2H4)2(acac), in which the co-reactant changes", "Thermal ALD from Ir(C2H4)2(acac) and O3 and then H2, in which the film or its face changes"], "conditions": "Ir(C2H4)2(acac) at 10 Pa for 2 s, then O3 at 100 Pa for 10 s, then H2 at 100 Pa for 10 s, each followed by 5 s in vacuum.", "method": {"slab": "The slab was cut from the crystal at rev-vdW-DF2's lattice (a = 3.859 Å), and is 11.1 Å thick, with its lowest 67% of atoms held.", "dft": "Plane-wave PAW DFT in our DFT code. Each adsorbed fragment and each step was calculated alone on a slab about 11 to 14 Å wide. Learned potentials proposed poses and paths, and rev-vdW-DF2 gave the structures and the adsorbates' harmonic vibrations. r²SCAN+rVV10, optB88-vdW and RPBE are single points on those. optB88-vdW is close kin to rev-vdW-DF2, so their agreement shows little. RPBE has no dispersion, and can leave a molecule unbound on those structures, which acts as a false barrier to its landing, so its kinetics means little for bulky precursors.", "network": "The steps were listed by rule: the loss of each ligand, the scissions of small fragments, chosen transfers of H and of ligands, and the ways to volatile products. A step outside that list may be faster. A metal complex or silane that any of our cycles doses is taken only in the pose in which it lands, even where a step makes it on the face. Some have a form that is lower by 0.2 to about 2 eV, so such a step can be far too slow. A larger ligand breaks down only by the one or two routes that a rough search with the learned potential PET-MAD found easiest, and takes H in one order. That choice matters: for one Ru precursor, adding other cycles' carbon fragments cut the growth 7 to 600 times, and the precursor's own deposition thousands of times.", "rates": "Harmonic transition-state theory, on the adsorbates' own modes less a saddle's lowest, with those under 50 cm⁻¹ raised to that, and ideal gases with their full entropy. There's no tunnelling, and equivalent paths count once. Diffusion and a molecule's landing in its adsorbed state are assumed to have no barrier. An atom joins or leaves a solid, with no barrier, as a bare adatom. On a flat face a lone one usually lies well above the solid, so the last ligand may leave more easily at a real step or island. A metal atom can also do so with one of the face's O, as at a kink, and in a further run with one halogen. Either can give etching, which may or may not be real. Where DFT's layers of a compound film's own elements, or of Al or Zn, gather into islands, atoms also pass straight between those and the solids, which can speed etching as well as growth, though a step's values are a lone adatom's. Other atoms first have to leave theirs.", "simulation": "Our own mean-field rate equations, with 15 sites a nm² and nothing fitted to measurements, ran from the clean face for up to 100 cycles. Residues can go on building up for thousands, so even a growth that isn't marked as still changing may later fall, or stop. By-products never return, one with a metal, Si or B but no C or H leaves no faster than its vapour pressure in that functional allows (where it isn't also a reactant, and the calculated solids and 100 Pa of O2 can make it up; RPBE's is often many powers of ten above the others', and can give false etching), and the face keeps its structure. In a cycle, residues stay on top and block the face, and a solid that their chemical potentials favour is only noted. The precursor was also run by itself, on the steps that all its cycles on this face share, and once more with its metal's carbides, nitrides, oxides and phosphides free to grow and one atomic layer of the film within reach. Any carbon of its own can also become graphite, with no barrier, in a third such run, and in no other. In those three its own O, and its N except on a nitride, are crowded as its other fragments are. No other solid has a surface of its own, so the model can miss the growth of an oxide that ends a real window. The cycles ended sooner only where they repeated exactly, or were very slow to integrate. Any others are marked as still changing if their deposit varied by over 5% plus 0.005 atoms a nm² in the last 30, unless they swing. A swing's mean can depend on the time steps. Bare foreign adatoms that are under 1e-20 a site name no solid, unless the face also holds islands of them, or bare carbon chains.", "crowding": "A fragment's binding weakens as in DFT's layers of it, or of one with the same two or more atoms other than H, and steeply beyond the densest, which a small cell can make too sharp for a large ligand. Any other, and NH3, is raised by the layer's spreading pressure times its van der Waals footprint, and if it's volatile by at most its binding. Any attraction in DFT's layers is left out, unless single atoms gather into islands. A gas with a calculated vapour pressure counts as volatile above 1e-4 Pa, a sharp switch that can itself start or stop the growth. Only this cycle's own layers lend their curves, so another cycle on this face may crowd the same fragment differently. A molecule that may lie on top of the layer takes almost no room, so one that evaporates slowly can pile up past a layer. A metal complex's saddle is raised as its reactants are, and any other by the mean of its two sides. There are no hydrogen bonds between unlike species, so NH3 and H2O are hindered too much. In 5678 of our rev-vdW-DF2 calculations of a fragment or a saddle in a layer of another, made after this rule was chosen, the mean rise was 0.52 eV, and 0.80 eV by this rule, whose mean error was 0.50 eV (77% of the rises' mean size). 40% of those layers were of O, CO, Cl or F, and 75% on pure metals. A full layer can jam, since a step's products need their whole size in it, which can give a false lack of growth. Growth can be very sensitive to those sizes: making one residue 7% smaller cut one cycle's a hundredfold, and giving fragments that differ only in H their own sizes, in place of one, moved some onsets by over 200 K, in several functionals alike. The model also assumes that H crowds only H, that bare metal atoms crowd only each other, that a co-reactant's own O, N, halogen, Si, B, Al or Zn species crowd only each other (but for O beside a halide or oxide precursor), and that all the rest crowd each other. In DFT's layers those groups do crowd each other. The assumption stands in for a real layer's defects and for reactions on top of it, so the groups' amounts can add up to more than a real face holds. One further run has a single group. Where a layer was calculated in two cells, and its lone fragment binds more strongly in the wider one than in the narrower, that gain is left out, as is any smaller repulsion."}, "checks_against_measurements": ["This model missed our pass mark against published processes (70% of each outcome right, and temperatures within 50 K, better than guessing their median and 75% in order). So did an earlier version, whose cases guided its changes. It ran at its own doses, on flat faces, and is fitted to no case, but wasn't built blind to any. Growth counted, self-limited or not, at any temperature that the paper tried, unless one foreign solid stayed favoured. The figures are rev-vdW-DF2's. Its new cases are too few for a pass. Of 6 processes that grew the metal, it grew it in 3, but all of those are just old cases with one more dose. In 6 that grew an oxide or a nitride, it grew no metal, but nothing else either. For 7 precursors, its temperatures of decomposition were a mean 219 K from the published ones (42% of the absolute temperature; +162 K with its sign), or 120 K (23%; +40 K) if their carbon can become graphite, against 85 K for guessing their median. Many of the published ones are only upper bounds, and one is disputed. On the old cases, which are no test of the changes, it grew the metal in 19 of the 24 that did (RPBE in 4, and rev-vdW-DF2 in 2 if every adsorbate crowds every other), and wrongly in 3 of the 11 that didn't. It was off by 78 K (16%; +58 K) in 18 lowest reported temperatures of growth, against 47 K for guessing, and by 267 K (50%; +255 K) in 8 of decomposition, or 126 K (24%; +37 K) with graphite, against 86 K. Temperatures outside 50 to 650 °C count as those ends, and without graphite 9 of the 15 precursors didn't decompose below 650 °C. Most of the processes that grew the metal burn the ligands of Ru, Rh or Ir, and none confirms the model's growth from a chloride, or of a silicide or an aluminide.", "Against the tabulated enthalpies of 26 whole reactions of 12 precursors (halides, carbonyls and RuO₄), for each molecule of precursor, the mean absolute error was 1.57 eV (47% of the mean size) in rev-vdW-DF2, 1.59 (47%) in r²SCAN+rVV10, 1.94 (57%) in optB88-vdW and 1.76 (52%) in RPBE. Every one was too far uphill in every method, so the methods' spread doesn't show this error. VASP repeated three of them in all but RPBE, and was a further 0.05 to 0.36 eV uphill (2% to 13% of the error). In rev-vdW-DF2, 93 differences between them of over 0.3 eV (5.1 on average) were 15% off, and 95% had the right sign. So rev-vdW-DF2 missed our pass mark (0.5 eV and 15%). For 3 that burn two precursors' ligands, the mean absolute error was 5.53 eV (8.9% of the mean size) in rev-vdW-DF2, 4.46 (7.1%) in r²SCAN+rVV10, 5.67 (9.1%) in optB88-vdW and 4.88 (7.8%) in RPBE. So rev-vdW-DF2 missed our pass mark (the same).", "Against 15 barriers of small molecules on Ru, Rh, Ir and NiAl, derived from measurements (three are those of functionals that match molecular beams, one of them RPBE), the mean absolute error was 0.41 eV (46% of the mean size) in rev-vdW-DF2, 0.50 (55%) in r²SCAN+rVV10, 0.35 (39%) in optB88-vdW and 0.16 (18%) in RPBE. On average rev-vdW-DF2 put the 7 from the gas 0.56 eV (77%) too low, the 5 splittings on the surface 0.29 eV (31%) too low and the 3 recombinations 0.28 eV (22%) too high. In rev-vdW-DF2, 29 differences between them of over 0.2 eV (0.87 on average) were 58% off, and 86% had the right sign. So rev-vdW-DF2 missed our pass mark (0.2 eV and 25%, with differences under 50% off and 85% right in sign). RPBE met it. Trends between faces are barely tested. No measured case had a halogen, a precursor or a large ligand, or was on Mo or a silicide.", "Against 9 binding energies of H, O and small molecules on Ru, Rh and Ir, derived from measurements, the mean absolute error was 0.33 eV (29% of the mean size) in rev-vdW-DF2, 0.49 (43%) in r²SCAN+rVV10, 0.33 (29%) in optB88-vdW and 0.29 (25%) in RPBE. In rev-vdW-DF2, all of them were too strong. RPBE's error is mostly that of NH₃ and two alkanes, which it binds too weakly or not at all. In rev-vdW-DF2, 7 differences between them of over 0.2 eV (0.61 on average) were 25% off, and 100% had the right sign. So rev-vdW-DF2 missed our pass mark (0.2 eV and 25%, with differences under 50% off and 85% right in sign). Trends between faces are barely tested. No measured case had a halogen, a precursor or a large ligand, or was on Mo or a compound."], "this_network": {"fragments": 62, "steps": {"with a saddle": 115, "with no saddle on their lowest proposed path": 3, "with an estimated top": 3, "left out for want of a value": 2}, "layers": 12, "left_out": ["Ir(C2H4)2(acac)* + O* → Ir(C2H4)2* + CH3C(O)2CHC(CH3)O*", "CH3CH* + O* → CH3C* + OH*"]}, "how_steps_are_given": "Each functional's list is the reaction energy and the barrier (electronic, in eV), and log10 of the rate constant per second at 200, 300 and 400 °C. All are for the bare face, and count from reactants that lie apart, so crowding changes them. A rate is the constant times each reactant's coverage, and a landing's is for one site at its dose's pressure. The bonds and the prefactor are rev-vdW-DF2's, and the prefactor goes with the electronic barrier at 300 °C. The lists of fastest steps rank only scissions, chosen transfers and desorption, and not additions or most other reverse steps, which may be faster.", "cycle": {"simulation": "rev-vdW-DF2's at 250 °C", "outcome": "self-limited growth", "its last cycle's balance for each Ir atom, to two figures, without traces but with side reactions, which an endless supply of gas can make huge": "Ir(C2H4)2(acac)(g) + 460000 O3(g) + 3 H2(g) → Ir(s) + 0.15 Hacac(g) + 0.98 C2H4(g) + 5.3 CO2(g) + CO(g) + 690000 O2(g) + 8 H2O(g)", "route": "One closed route along that cycle's net flows, for one unit of Ir. Others run beside it, so its net reaction needn't be the balance. On balance this route takes up no H2.", "net": {"reaction": "Ir(C2H4)2(acac)(g) + 47/2 O3(g) → Ir(s) + 9 CO2(g) + 47/2 O2(g) + 15/2 H2O(g)", "electronic energy, and free energy at 200, 300 and 400 °C with each gas at 1 bar, in eV": {"rev-vdW-DF2": [-80.51, -90.79, -93.01, -95.17], "r²SCAN+rVV10": [-91.49, -101.78, -104.0, -106.16], "optB88-vdW": [-81.49, -91.78, -94.0, -96.16], "RPBE": [-83.76, -94.05, -96.27, -98.43]}, "agreement": "The functionals agree on the sign at 300 °C, where they differ by up to 10.99 eV, or 11% of its mean size.", "by_other_methods": {"about": "Enthalpy at 298 K, partly from measurement. The gases and the solid's free atoms are in each method, in Gaussians, with rev-vdW-DF2's vibrations. The atoms condense by their elements' measured enthalpies of sublimation (CRC Handbook, 2000), and a compound forms from its elements in rev-vdW-DF2. It has no spin–orbit coupling, whose lowering of a heavy atom would put deposition further downhill. No rate or simulation uses it. Against the tabulated enthalpies of 12 reductions of gaseous halides and oxides by H₂, the mean absolute error was 0.46 eV (20% of the mean size) in ωB97M-V, 0.55 (23%) in ωB97M(2) and 0.35 (15%) in CCSD(T). So ωB97M-V missed our pass mark (0.5 eV and 15%). On the 26 reactions by which the slabs' methods were checked, the mean absolute error was 0.72 eV (21% of the mean size) in ωB97M-V, 0.85 (25%) in ωB97M(2) and 0.32 (9.4%) in CCSD(T). On the 3 that burn ligands, the mean absolute error was 1.68 eV (2.7% of the mean size) in ωB97M-V, 1.68 (2.7%) in ωB97M(2) and 0.32 (2.1%) in CCSD(T) (on the 1 that gave a value). No scored case had Rh or Ir.", "enthalpy_at_25_°C_eV": {"CCSD(T)": -89.33, "ωB97M-V": -96.36, "ωB97M(2)": -95.0}}}, "doses": [{"dose": "Ir(C2H4)2(acac)", "sum": "Ir(C2H4)2(acac)(g) → Ir(s) + CH3C(C)O* + CCO* + 4 H2(g) + 4 CH*", "steps": [{"step": "Ir(C2H4)2(acac)(g) → Ir(C2H4)2(acac)*", "rev-vdW-DF2": [-2.49, 0.0, 3.6, 3.6, 3.6], "r²SCAN+rVV10": [-3.06, 0.0, 3.6, 3.6, 3.6], "optB88-vdW": [-2.48, 0.0, 3.6, 3.6, 3.6], "RPBE": [0.33, 0.33, -7.3, -6.5, -6.0]}, {"step": "Ir(C2H4)2(acac)* → Ir(C2H4)2* + acac*", "note": "Its top is the highest of several saddles.", "rev-vdW-DF2": [-0.51, 0.44, 8.9, 9.6, 10.2], "r²SCAN+rVV10": [-0.61, 0.47, 8.6, 9.4, 10.0], "optB88-vdW": [-0.42, 0.46, 8.7, 9.5, 10.1], "RPBE": [-0.75, 0.32, 10.2, 10.7, 11.1], "bonds_at_the_saddle": "Ir–O 2.61 Å", "log10_prefactor": 13.5}, {"step": "acac* → CH3C(O)CC(CH3)O* + H*", "rev-vdW-DF2": [-0.39, 0.5, 9.4, 10.2, 10.7], "r²SCAN+rVV10": [-0.48, 0.52, 9.2, 10.0, 10.5], "optB88-vdW": [-0.36, 0.51, 9.2, 10.0, 10.6], "RPBE": [-0.46, 0.32, 11.2, 11.7, 12.0], "bonds_at_the_saddle": "C–H 1.48 Å", "log10_prefactor": 14.5}, {"step": "CH3C(O)CC(CH3)O* → CH3C(C)O* + CH3CO*", "rev-vdW-DF2": [-0.19, 0.73, 5.0, 6.3, 7.1], "r²SCAN+rVV10": [-0.17, 0.74, 4.9, 6.2, 7.1], "optB88-vdW": [-0.17, 0.83, 4.0, 5.4, 6.4], "RPBE": [-0.48, 0.88, 3.5, 5.0, 6.0], "bonds_at_the_saddle": "C–C 1.90 Å", "log10_prefactor": 12.7}, {"step": "Ir(C2H4)2* → Ir(C2H4)* + C2H4*", "rev-vdW-DF2": [-0.24, 0.26, 10.0, 10.4, 10.7], "r²SCAN+rVV10": [-0.21, 0.28, 9.7, 10.2, 10.5], "optB88-vdW": [-0.24, 0.27, 9.8, 10.3, 10.6], "RPBE": [-0.31, 0.32, 9.4, 9.9, 10.2], "bonds_at_the_saddle": "Ir–C 2.86 Å", "log10_prefactor": 12.7}, {"step": "Ir(C2H4)* → Ir* + C2H4*", "rev-vdW-DF2": [0.68, 1.09, 0.6, 2.5, 3.9], "r²SCAN+rVV10": [0.74, 1.11, 0.4, 2.4, 3.8], "optB88-vdW": [0.67, 1.12, 0.3, 2.3, 3.7], "RPBE": [1.04, 1.48, -3.6, -0.9, 1.0], "bonds_at_the_saddle": "Ir–C 2.36 Å", "log10_prefactor": 12.1}, {"step": "CH3CO* → CH2CO* + H*", "rev-vdW-DF2": [0.23, 0.95, 3.2, 4.7, 5.8], "r²SCAN+rVV10": [0.11, 0.88, 3.9, 5.4, 6.4], "optB88-vdW": [0.33, 1.08, 1.8, 3.5, 4.8], "RPBE": [0.49, 1.19, 0.6, 2.6, 4.0], "bonds_at_the_saddle": "C–H 1.48 Å", "log10_prefactor": 13.1}, {"step": "CH2CO* → CHCO* + H*", "rev-vdW-DF2": [-0.23, 0.38, 10.8, 11.3, 11.7], "r²SCAN+rVV10": [-0.17, 0.45, 10.1, 10.7, 11.2], "optB88-vdW": [-0.22, 0.42, 10.3, 10.9, 11.4], "RPBE": [-0.35, 0.26, 12.1, 12.4, 12.6], "bonds_at_the_saddle": "C–H 1.43 Å", "log10_prefactor": 14.7}, {"step": "C2H4* → CH2CH* + H*", "times": "2", "rev-vdW-DF2": [-0.17, 0.28, 10.9, 11.2, 11.4], "r²SCAN+rVV10": [-0.25, 0.2, 11.7, 11.8, 12.0], "optB88-vdW": [-0.08, 0.4, 9.6, 10.1, 10.5], "RPBE": [-0.06, 0.39, 9.7, 10.2, 10.6], "bonds_at_the_saddle": "C–H 1.48 Å", "log10_prefactor": 13.6}, {"step": "CHCO* → CO* + CH*", "rev-vdW-DF2": [-1.31, 0.41, 9.4, 10.1, 10.6], "r²SCAN+rVV10": [-1.49, 0.37, 9.9, 10.5, 10.9], "optB88-vdW": [-1.3, 0.44, 9.2, 9.9, 10.4], "RPBE": [-1.37, 0.39, 9.6, 10.3, 10.8], "bonds_at_the_saddle": "C–C 1.66 Å", "log10_prefactor": 13.7}, {"step": "CH2CH* → C2H2* + H*", "times": "2", "rev-vdW-DF2": [-0.35, 0.32, 10.6, 11.1, 11.4], "r²SCAN+rVV10": [-0.48, 0.21, 11.8, 12.0, 12.2], "optB88-vdW": [-0.29, 0.42, 9.5, 10.2, 10.6], "RPBE": [-0.29, 0.38, 10.0, 10.5, 10.9], "bonds_at_the_saddle": "C–H 1.37 Å", "log10_prefactor": 13.8}, {"step": "C2H2* → 2 CH*", "times": "2", "rev-vdW-DF2": [-0.63, 0.63, 6.7, 7.7, 8.5], "r²SCAN+rVV10": [-0.71, 0.61, 6.9, 7.9, 8.7], "optB88-vdW": [-0.56, 0.67, 6.2, 7.4, 8.2], "RPBE": [-0.58, 0.66, 6.4, 7.5, 8.3], "bonds_at_the_saddle": "C–C 2.33 Å", "log10_prefactor": 13.3}, {"step": "CH* → C* + H*", "rev-vdW-DF2": [0.47, 1.1, 2.6, 4.5, 5.8], "r²SCAN+rVV10": [0.37, 1.05, 3.2, 4.9, 6.2], "optB88-vdW": [0.5, 1.17, 1.9, 3.9, 5.3], "RPBE": [0.54, 1.17, 1.9, 3.9, 5.3], "bonds_at_the_saddle": "C–H 1.53 Å", "log10_prefactor": 14.2}, {"step": "CO* + C* → CCO*", "rev-vdW-DF2": [0.76, 1.26, -0.4, 1.9, 3.5], "r²SCAN+rVV10": [0.99, 1.38, -1.8, 0.8, 2.6], "optB88-vdW": [0.74, 1.28, -0.7, 1.7, 3.3], "RPBE": [0.71, 1.26, -0.4, 1.9, 3.5], "bonds_at_the_saddle": "C–C 1.85 Å", "log10_prefactor": 12.9}, {"step": "2 H* → H2*", "times": "4", "rev-vdW-DF2": [0.96, 1.01, 4.0, 6.0, 7.3], "r²SCAN+rVV10": [1.18, 1.19, 2.2, 4.4, 6.0], "optB88-vdW": [0.88, 0.95, 4.7, 6.5, 7.8], "RPBE": [0.77, 0.93, 4.9, 6.7, 7.9], "bonds_at_the_saddle": "H–H 0.76 Å", "log10_prefactor": 14.9}, {"step": "H2* → H2(g)", "times": "4", "rev-vdW-DF2": [0.05, 0.05, 11.1, 11.0, 11.0], "r²SCAN+rVV10": [0.06, 0.06, 11.0, 10.9, 10.9], "optB88-vdW": [0.06, 0.06, 11.0, 10.9, 10.9], "RPBE": [-0.02, 0.0, 11.8, 11.6, 11.5], "log10_prefactor": 11.4}, {"step": "Ir* → Ir(s)", "reaction_energy_eV": {"rev-vdW-DF2": -1.83, "r²SCAN+rVV10": -1.93, "optB88-vdW": -1.73, "RPBE": -1.72}}]}, {"dose": "O3", "sum": "CH3C(C)O* + 47/2 O3(g) + CCO* + 4 CH* → 9 CO2(g) + 47/2 O2(g) + 7/2 H2O(g) + 4 O*", "steps": [{"step": "CH3C(C)O* → CH3CO* + C*", "rev-vdW-DF2": [-0.16, 0.63, 5.1, 6.3, 7.0], "r²SCAN+rVV10": [-0.36, 0.52, 6.3, 7.2, 7.8], "optB88-vdW": [-0.11, 0.71, 4.3, 5.6, 6.5], "RPBE": [0.12, 0.95, 1.7, 3.4, 4.6], "bonds_at_the_saddle": "C–C 1.96 Å", "log10_prefactor": 11.8}, {"step": "O3(g) → O3*", "times": "47/2", "rev-vdW-DF2": [-2.67, 0.0, 5.1, 5.0, 5.0], "r²SCAN+rVV10": [-3.07, 0.0, 5.1, 5.0, 5.0], "optB88-vdW": [-2.73, 0.0, 5.1, 5.0, 5.0], "RPBE": [-1.75, 0.0, 5.1, 5.0, 5.0]}, {"step": "CCO* → CO* + C*", "rev-vdW-DF2": [-0.76, 0.49, 7.7, 8.6, 9.2], "r²SCAN+rVV10": [-0.99, 0.39, 8.8, 9.5, 9.9], "optB88-vdW": [-0.74, 0.54, 7.2, 8.1, 8.8], "RPBE": [-0.71, 0.55, 7.1, 8.1, 8.7], "bonds_at_the_saddle": "C–C 1.85 Å", "log10_prefactor": 12.9}, {"step": "O3* → O2* + O*, with no saddle by assumption", "times": "47/2", "note": "Many starts of O3* fell apart as they relaxed on the learned potential PET-MAD, so the simulation lets it split and rejoin with no saddle, beside any path that has one. DFT didn't test that.", "reaction_energy_eV": {"rev-vdW-DF2": -2.21, "r²SCAN+rVV10": -2.34, "optB88-vdW": -2.23, "RPBE": -2.12}}, {"step": "CH3CO* + O* → CH3C(O)O*", "rev-vdW-DF2": [-0.36, 1.0, 1.7, 3.5, 4.8], "r²SCAN+rVV10": [-0.37, 1.04, 1.3, 3.2, 4.6], "optB88-vdW": [-0.38, 1.03, 1.4, 3.3, 4.6], "RPBE": [-0.57, 1.1, 0.6, 2.7, 4.1], "bonds_at_the_saddle": "C–O 1.69 Å", "log10_prefactor": 12.4}, {"step": "CH3C(O)O* → CH2C(O)O* + H*", "rev-vdW-DF2": [0.4, 1.3, -0.1, 2.1, 3.6], "r²SCAN+rVV10": [0.25, 1.21, 0.9, 2.9, 4.3], "optB88-vdW": [0.49, 1.42, -1.4, 1.0, 2.7], "RPBE": [0.81, 1.68, -4.1, -1.3, 0.8], "bonds_at_the_saddle": "C–H 1.44 Å", "log10_prefactor": 13.5}, {"step": "CH2C(O)O* → CHC(O)O* + H*", "rev-vdW-DF2": [0.13, 0.65, 7.8, 8.9, 9.6], "r²SCAN+rVV10": [0.24, 0.77, 6.6, 7.9, 8.8], "optB88-vdW": [0.16, 0.71, 7.3, 8.4, 9.2], "RPBE": [-0.07, 0.45, 10.0, 10.6, 11.1], "bonds_at_the_saddle": "C–H 1.48 Å", "log10_prefactor": 14.6}, {"step": "CHC(O)O* → CO2* + CH*", "rev-vdW-DF2": [-0.68, 0.59, 7.8, 8.8, 9.5], "r²SCAN+rVV10": [-0.68, 0.59, 7.8, 8.8, 9.6], "optB88-vdW": [-0.7, 0.65, 7.2, 8.3, 9.1], "RPBE": [-1.05, 0.65, 7.1, 8.3, 9.1], "bonds_at_the_saddle": "C–C 1.86 Å", "log10_prefactor": 14.0}, {"step": "O2* → O2(g)", "times": "47/2", "rev-vdW-DF2": [1.59, 1.59, 0.3, 3.2, 5.1], "r²SCAN+rVV10": [1.55, 1.55, 0.8, 3.6, 5.5], "optB88-vdW": [1.61, 1.61, 0.2, 3.0, 5.0], "RPBE": [0.87, 0.87, 8.0, 9.5, 10.5], "log10_prefactor": 17.2}, {"step": "CH* + O* → HCO*", "times": "5", "rev-vdW-DF2": [0.29, 1.7, -4.9, -1.7, 0.5], "r²SCAN+rVV10": [0.35, 1.84, -6.3, -2.9, -0.5], "optB88-vdW": [0.21, 1.69, -4.7, -1.6, 0.6], "RPBE": [0.12, 1.67, -4.5, -1.4, 0.8], "bonds_at_the_saddle": "C–O 1.88 Å", "log10_prefactor": 13.2}, {"step": "HCO* → CO* + H*", "times": "5", "rev-vdW-DF2": [-1.07, 0.51, 8.8, 9.6, 10.2], "r²SCAN+rVV10": [-1.16, 0.61, 7.7, 8.8, 9.5], "optB88-vdW": [-1.07, 0.5, 8.9, 9.7, 10.3], "RPBE": [-1.24, 0.36, 10.4, 10.9, 11.3], "bonds_at_the_saddle": "C–H 1.18 Å", "log10_prefactor": 14.1}, {"step": "C* + O* → CO*", "times": "2", "rev-vdW-DF2": [-1.25, 1.87, -6.5, -3.0, -0.6], "r²SCAN+rVV10": [-1.18, 2.06, -8.5, -4.7, -2.0], "optB88-vdW": [-1.36, 1.87, -6.5, -3.0, -0.6], "RPBE": [-1.66, 1.83, -6.0, -2.6, -0.3], "bonds_at_the_saddle": "C–O 1.82 Å", "log10_prefactor": 13.4}, {"step": "CO* + O* → CO2*", "times": "8", "rev-vdW-DF2": [0.8, 1.28, -0.9, 1.5, 3.2], "r²SCAN+rVV10": [0.99, 1.42, -2.3, 0.4, 2.2], "optB88-vdW": [0.75, 1.3, -1.0, 1.4, 3.0], "RPBE": [0.36, 1.35, -1.5, 1.0, 2.7], "bonds_at_the_saddle": "O–C 1.76 Å", "log10_prefactor": 12.8}, {"step": "CO2* → CO2(g)", "times": "9", "rev-vdW-DF2": [0.17, 0.17, 12.3, 12.5, 12.6], "r²SCAN+rVV10": [0.26, 0.26, 11.4, 11.7, 11.9], "optB88-vdW": [0.22, 0.22, 11.8, 12.0, 12.2], "RPBE": [-0.1, 0.0, 13.0, 13.1, 13.1], "log10_prefactor": 14.0}, {"step": "H* + O* → OH*", "times": "7/2", "rev-vdW-DF2": [0.26, 1.18, 1.0, 3.1, 4.6], "r²SCAN+rVV10": [0.29, 1.33, -0.6, 1.8, 3.5], "optB88-vdW": [0.25, 1.21, 0.7, 2.9, 4.4], "RPBE": [0.2, 1.17, 1.1, 3.2, 4.7], "bonds_at_the_saddle": "O–H 1.43 Å", "log10_prefactor": 13.5}, {"step": "OH* + H* → H2O*", "times": "7/2", "rev-vdW-DF2": [-0.23, 0.56, 7.7, 8.6, 9.3], "r²SCAN+rVV10": [-0.18, 0.68, 6.4, 7.5, 8.4], "optB88-vdW": [-0.23, 0.57, 7.5, 8.5, 9.2], "RPBE": [-0.38, 0.49, 8.4, 9.3, 9.8], "bonds_at_the_saddle": "O–H 1.48 Å", "log10_prefactor": 13.6}, {"step": "H2O* → H2O(g)", "times": "7/2", "rev-vdW-DF2": [0.53, 0.53, 10.0, 10.8, 11.3], "r²SCAN+rVV10": [0.7, 0.7, 8.2, 9.3, 10.1], "optB88-vdW": [0.52, 0.52, 10.1, 10.9, 11.4], "RPBE": [0.08, 0.08, 13.0, 13.1, 13.1], "log10_prefactor": 15.5}]}, {"dose": "H2", "sum": "4 H2(g) + 4 O* → 4 H2O(g)", "steps": [{"step": "H2(g) → H2*", "times": "4", "rev-vdW-DF2": [-0.05, 0.0, 5.8, 5.7, 5.7], "r²SCAN+rVV10": [-0.06, 0.0, 5.8, 5.7, 5.7], "optB88-vdW": [-0.06, 0.0, 5.8, 5.7, 5.7], "RPBE": [0.02, 0.02, 5.8, 5.7, 5.7]}, {"step": "H2* → 2 H*", "times": "4", "rev-vdW-DF2": [-0.96, 0.06, 10.7, 10.8, 10.9], "r²SCAN+rVV10": [-1.18, 0.0, 11.3, 11.3, 11.3], "optB88-vdW": [-0.88, 0.07, 10.6, 10.7, 10.8], "RPBE": [-0.77, 0.16, 9.6, 9.9, 10.1], "bonds_at_the_saddle": "H–H 0.76 Å", "log10_prefactor": 11.3}, {"step": "H* + O* → OH*", "times": "4", "values": "as above"}, {"step": "OH* + H* → H2O*", "times": "4", "values": "as above"}, {"step": "H2O* → H2O(g)", "times": "4", "values": "as above"}]}]}, "competing_reactions": {"fastest_steps_of_each_reactant_and_ligand": {"Ir(C2H4)2(acac)*": [{"step": "Ir(C2H4)2(acac)* + H* → Ir(C2H4)2* + Hacac*", "note": "Its top isn't a converged saddle, but is held where a learned potential's was.", "rev-vdW-DF2": [-0.41, 0.37, 10.7, 11.3, 11.7], "r²SCAN+rVV10": [-0.48, 0.55, 8.8, 9.7, 10.4], "optB88-vdW": [-0.3, 0.38, 10.6, 11.2, 11.6], "RPBE": [-0.61, 0.12, 13.0, 13.1, 13.1], "log10_prefactor": 14.6}, {"step": "Ir(C2H4)2(acac)* → Ir(CH3C(O)CC(CH3)O)(C2H4)2* + H*", "rev-vdW-DF2": [-0.61, 0.67, 8.8, 9.7, 10.4], "r²SCAN+rVV10": [-0.7, 0.67, 8.8, 9.7, 10.4], "optB88-vdW": [-0.52, 0.78, 7.6, 8.8, 9.6], "RPBE": [-0.67, 0.61, 9.4, 10.3, 10.9], "bonds_at_the_saddle": "C–H 1.59 Å", "log10_prefactor": 15.6}, {"step": "Ir(C2H4)2(acac)* → Ir(C2H4)2* + acac*", "values": "as above"}, {"step": "Ir(C2H4)2(acac)* → Ir(C2H4)2(acac)(g)", "rev-vdW-DF2": [2.49, 2.49, -6.1, -1.5, 1.6], "r²SCAN+rVV10": [3.06, 3.06, -12.2, -6.6, -2.6], "optB88-vdW": [2.48, 2.48, -6.0, -1.5, 1.7], "RPBE": [-0.33, 0.0, 13.0, 13.1, 13.1], "log10_prefactor": 20.3}], "O3*": [{"step": "O3* → O2* + O*", "note": "Its lowest proposed path had no saddle. Any further barrier is the height of a pose on that path over the lowest one.", "rev-vdW-DF2": [-2.21, 0.0, 12.6, 12.5, 12.5], "r²SCAN+rVV10": [-2.34, 0.0, 12.9, 12.9, 12.8], "optB88-vdW": [-2.23, 0.0, 12.8, 12.8, 12.7], "RPBE": [-2.12, 0.04, 12.0, 12.1, 12.1], "log10_prefactor": 12.5}, {"step": "O3* → O3(g)", "rev-vdW-DF2": [2.67, 2.67, -11.4, -6.6, -3.2], "r²SCAN+rVV10": [3.07, 3.07, -15.6, -10.0, -6.2], "optB88-vdW": [2.73, 2.73, -12.0, -7.1, -3.6], "RPBE": [1.75, 1.75, -1.5, 1.6, 3.7], "log10_prefactor": 16.9}], "H2*": [{"step": "H2* → H2(g)", "values": "as above"}, {"step": "H2* → 2 H*", "values": "as above"}], "C2H4*": [{"step": "C2H4* → CH2CH* + H*", "values": "as above"}, {"step": "C2H4* → C2H4(g)", "rev-vdW-DF2": [1.39, 1.39, 2.7, 5.1, 6.8], "r²SCAN+rVV10": [1.6, 1.6, 0.4, 3.2, 5.2], "optB88-vdW": [1.35, 1.35, 3.1, 5.5, 7.1], "RPBE": [0.61, 0.61, 11.0, 12.0, 12.7], "log10_prefactor": 17.3}, {"step": "C2H4* + O* → CH2CH* + OH*", "rev-vdW-DF2": [0.09, 1.26, 0.9, 3.0, 4.5], "r²SCAN+rVV10": [0.05, 1.34, 0.1, 2.3, 3.9], "optB88-vdW": [0.17, 1.33, 0.2, 2.4, 4.0], "RPBE": [0.14, 1.34, 0.2, 2.4, 3.9], "bonds_at_the_saddle": "C–H 1.37 Å, H–O 1.24 Å", "log10_prefactor": 14.1}], "acac*": [{"step": "acac* → CH3C(O)CC(CH3)O* + H*", "values": "as above"}, {"step": "acac* → CH3C(CH)O* + CH3CO*", "rev-vdW-DF2": [-0.71, 0.39, 9.1, 9.8, 10.3], "r²SCAN+rVV10": [-0.8, 0.41, 9.0, 9.7, 10.2], "optB88-vdW": [-0.7, 0.37, 9.3, 10.0, 10.4], "RPBE": [-0.94, 0.36, 9.5, 10.1, 10.6], "bonds_at_the_saddle": "C–C 2.10 Å", "log10_prefactor": 13.2}, {"step": "acac* + O* → CH3C(O)CC(CH3)O* + OH*", "rev-vdW-DF2": [-0.13, 0.83, 5.7, 7.0, 8.0], "r²SCAN+rVV10": [-0.19, 0.88, 5.2, 6.6, 7.7], "optB88-vdW": [-0.11, 0.83, 5.6, 7.0, 8.0], "RPBE": [-0.26, 0.64, 7.7, 8.8, 9.5], "bonds_at_the_saddle": "C–H 1.28 Å, H–O 1.40 Å", "log10_prefactor": 14.4}]}, "the_precursor_alone": {"about": "One dose and purge of the precursor on the clean face at 400 °C, in rev-vdW-DF2's simulation.", "gases_given_off_less_taken_up_per_nm2": {"H2(g)": 7.9, "CO(g)": 3.4, "Ir(C2H4)2(acac)(g)": -1.8, "C2H4(g)": 1.7, "C2H2(g)": 1.2, "Hacac(g)": 0.11, "CH2CO(g)": 0.0063}, "left_on_each_nm2": {"C*": 3.2, "CH*": 1.2, "C2*": 0.9, "CHC*": 0.27}, "one_of_its_routes": "Ir(C2H4)2(acac)(g) → Ir(s) + 2 C2H4(g) + 2 CO(g) + 5/2 H2(g) + 2 CH* + C*", "steps": [{"step": "Ir(C2H4)2(acac)(g) → Ir(C2H4)2(acac)*", "values": "as above"}, {"step": "Ir(C2H4)2(acac)* → Ir(CH3C(O)CC(CH3)O)(C2H4)2* + H*", "values": "as above"}, {"step": "Ir(CH3C(O)CC(CH3)O)(C2H4)2* → Ir(C2H4)2* + CH3C(O)CC(CH3)O*", "note": "Its lowest proposed path had no saddle. Any further barrier is the height of a pose on that path over the lowest one.", "rev-vdW-DF2": [-0.29, 0.11, 11.4, 11.6, 11.8], "r²SCAN+rVV10": [-0.39, 0.14, 11.2, 11.4, 11.6], "optB88-vdW": [-0.26, 0.06, 11.9, 12.0, 12.1], "RPBE": [-0.54, 0.1, 11.6, 11.7, 11.9], "log10_prefactor": 12.6}, {"step": "CH3C(O)CC(CH3)O* → CH3C(C)O* + CH3CO*", "values": "as above"}, {"step": "Ir(C2H4)2* → Ir(C2H4)* + C2H4*", "values": "as above"}, {"step": "CH3C(C)O* → CH3CO* + C*", "values": "as above"}, {"step": "Ir(C2H4)* → Ir* + C2H4*", "values": "as above"}, {"step": "CH3CO* → CH2CO* + H*", "times": "2", "values": "as above"}, {"step": "CH2CO* → CHCO* + H*", "times": "2", "values": "as above"}, {"step": "CHCO* → CO* + CH*", "times": "2", "values": "as above"}, {"step": "C2H4* → C2H4(g)", "times": "2", "values": "as above"}, {"step": "CO* → CO(g)", "times": "2", "rev-vdW-DF2": [2.18, 2.18, -6.5, -2.7, 0.0], "r²SCAN+rVV10": [2.43, 2.43, -9.2, -4.8, -1.8], "optB88-vdW": [2.13, 2.13, -6.0, -2.3, 0.4], "RPBE": [1.8, 1.8, -2.5, 0.7, 2.9], "log10_prefactor": 16.5}, {"step": "2 H* → H2*", "times": "5/2", "values": "as above"}, {"step": "H2* → H2(g)", "times": "5/2", "values": "as above"}, {"step": "Ir* → Ir(s)", "values": "as above"}]}, "by_thermodynamics": {"about": "Each reactant's most favourable overall reaction by itself or with the film, whatever its rate, among the calculated solids and this network's gases, by rev-vdW-DF2's free energy at 300 °C.", "Ir(C2H4)2(acac)": {"reaction": "Ir(C2H4)2(acac)(g) → Ir(s) + 17/4 C(s) + CO2(g) + 15/4 CH4(g)", "electronic energy, and free energy at 200, 300 and 400 °C with each gas at 1 bar, in eV": {"rev-vdW-DF2": [-4.35, -6.82, -7.28, -7.73], "r²SCAN+rVV10": [-4.37, -6.84, -7.31, -7.76], "optB88-vdW": [-4.28, -6.75, -7.21, -7.66], "RPBE": [-4.21, -6.68, -7.14, -7.59]}, "agreement": "The functionals agree on the sign at 300 °C, where they differ by up to 0.17 eV, or 2% of its mean size."}, "O3": {"reaction": "3/2 Ir(s) + O3(g) → 3/2 IrO2(s)", "electronic energy, and free energy at 200, 300 and 400 °C with each gas at 1 bar, in eV": {"rev-vdW-DF2": [-5.52, -4.38, -4.16, -3.93], "r²SCAN+rVV10": [-6.27, -5.12, -4.9, -4.68], "optB88-vdW": [-5.96, -4.81, -4.59, -4.37], "RPBE": [-4.19, -3.04, -2.82, -2.6]}, "agreement": "The functionals agree on the sign at 300 °C, where they differ by up to 2.08 eV, or 51% of its mean size."}, "H2": "none"}, "decomposition_in_the_gas": {"method": "Single points in Gaussian bases in our DFT code, on PBE0-D3(BJ) structures, for the single steps that a search with the learned potential OrbMol-v2 found likeliest. Saddles have transition-state theory's rates, and bonds that break without one a ceiling, from rejoining at every collision. The rates are for 10 Pa of the vapour in 100 Pa of N2, and are forward ones alone, so less is lost where the products rejoin. Surfaces, chains and routes of several steps aren't counted, and can be far faster. Against 5 measured rates of silanes' and aluminium alkyls' eliminations at high pressure, the rates were off by a mean factor of 18.1 in ωB97M-V, 19.8 in PBE0-D3(BJ) and 86.0 in r²SCAN-D4. As free-energy barriers, in ωB97M-V, 8 differences between them of over 0.2 eV (0.68 on average) were 29% off, and 100% had the right sign. So ωB97M-V missed our pass mark (tenfold, with differences under 50% off and 85% right in sign). No transition metal's rate was checked, nor the slowing at low pressure. These rates aren't in the simulation.", "Ir(C2H4)2(acac)": {"no_result": "It isn't given here."}, "O3": {"fastest_at_400_°C": "O3 → O2 + O", "log10 of a ceiling on the calculated channels' forward rate per second at 200, 300 and 400 °C": {"ωB97M-V": [0.5, 1.8, 2.7], "PBE0-D3(BJ)": [0.5, 1.8, 2.7], "r²SCAN-D4": [-1.4, 0.2, 1.4], "ωB97M(2)": [0.3, 1.6, 2.5], "CCSD(T)": [-1.6, 0.1, 1.3]}}, "H2": {"fastest_at_400_°C": "H2 → 2 H", "log10 of a ceiling on the calculated channels' forward rate per second at 200, 300 and 400 °C": {"ωB97M-V": [-39.8, -31.6, -25.8], "PBE0-D3(BJ)": [-38.0, -30.1, -24.5], "r²SCAN-D4": [-39.4, -31.3, -25.6], "ωB97M(2)": [-39.8, -31.6, -25.8], "CCSD(T)": [-40.2, -31.9, -26.1]}}}}, "simulated_growth": {"about": "Simulated every 25 °C. Growth is the metal's atoms a nm² in the last cycle, and counts from 0.15. It's unlimited, as in chemical vapour deposition, if it's over 30 or if a dose of the precursor by itself still deposits over a quarter as much after 200 to 1,900 s of it, on the shared steps, which lack any traps or routes that this cycle's add. That deposit may then still be changing, by tenfold or more. What one reactant deposits otherwise is named at about that share, and etching is a net loss of the metal. Such rates assume an endless supply of gas. Self-limited growth needn't be saturated, since the cycle may clear the residues that stop a reactant by itself. A window is where growth is self-limited, the metal's share of the deposit is within 9 at.% of the film's, the precursor doesn't go on depositing with its residues, and no foreign solid is named. One is named only if it's favoured at the end of every dose (in unlimited growth, of the precursor's), among the elements and the incomplete set of compounds, nearly all binary, that were calculated. The face also has to hold over one atom a nm² of each of its foreign elements, even if only in whole ligands, so a solid may be favoured within a window too. Of several, the one that gains most for each of its atoms is named, though another may be more stable. Wherever growth passed those tests as self-limited, up to five cycles were also run with the precursor's dose 100 times as long, and likewise with that of any co-reactant with Al or Zn. The precursor's part of a deposit is its metal, and that co-reactant's is all the rest. Unless that part was then under 4.5 atoms a nm², or under 7.5 times the usual growth, whole runs followed with the dose 10 and 100 times as long, and one that swings gives its mean. A rise from one length to the next is steep if each usual dose's length adds over 0.15 atoms a nm², and over a quarter of the usual growth. Growth doesn't count as self-limited where that part passes 45 atoms a nm² (80 for the precursor on a metal, with a co-reactant of Si or B, or with one of Al or Zn where the precursor alone deposits under 0.15) with or after a steep rise, even if it then levels off. Where the hundredfold dose gave under 45, but over 13.5 and over 22.5 times the usual growth, a dose 1,000 times as long was run too, which counts only if its own rise is steep. All those runs start from the clean face, which a longer dose can poison sooner, so a rise can be missed. The amounts are given up to 400 °C, and not for the further runs. All four functionals put every checked deposition from a halide, a carbonyl or RuO4 too far uphill, by about half of its enthalpy's mean size, so a lack of growth, or etching, may be false even where they agree.", "doubt": "The precursor's carbon has no sink in the model's main runs, so any that stays shuts the face, and limits the growth by assumption. A lack of deposition by the precursor alone, or a window's upper end, is therefore no sign that it's stable. In the other limit, if its carbon can also become graphite with no barrier, which may be too easy, the precursor alone first goes on depositing at 150 °C in rev-vdW-DF2. Only bare C atoms and chains become graphite, so any other fragments can jam the face, and delay that by over 100 K. IrO2 or IrO3 leaves as fast as its vapour pressure in the model allows at 325 to 350 and 425 to 650 °C in rev-vdW-DF2; 500 to 650 °C in r²SCAN+rVV10; 325 to 650 °C in optB88-vdW. That rate is an upper bound, and the pressure can be several powers of ten off, so any etching, onset or end of growth there is unsure. Up to 400 °C the film is etched as IrO3 in only some functionals (400 °C in rev-vdW-DF2; 50 to 400 °C in RPBE), so that may be their error. At 50 °C that gas's vapour pressure is about 1e-21 Pa in rev-vdW-DF2, 1e-30 Pa in r²SCAN+rVV10, 1e-22 Pa in optB88-vdW and 1e2 Pa in RPBE.", "rev-vdW-DF2": {"outcomes": {"50 °C": "no growth of Ir", "75 °C": "no growth of Ir, with solid C favoured", "100 °C": "no growth of Ir", "125 to 375 °C": "self-limited growth", "400 to 650 °C": "etching"}, "°C": [100, 150, 200, 250, 300, 350, 400], "Ir in a cycle": [0.028, 1.2, 2.0, 2.1, 1.9, 1.6, -0.17], "Ir from the precursor alone, with no sink for its carbon": [0.024, 0, 0, 0, 0.037, 0.18, 0.4], "Ir from the precursor alone, if its residues can form solids, and its carbon graphite, with no barrier": [0.028, 0.17, 2.0, 25, 220, 1400, 6400], "atoms a nm² in a cycle with longer doses of Ir(C2H4)2(acac)": {"350 °C": {"times as long": [1, 10, 100], "Ir": [1.6, 2.5, 12]}, "375 °C": {"times as long": [1, 10, 100], "Ir": [1.4, 3.2, 21]}}, "C left in broken ligands by its first dose": [9.4, 9.5, 10, 11, 9.8, 8.1, 6.7], "at_100_°C_where_the_cycles_give_no_growth": {"left_on_each_nm2": {"CH3C(O)O*": 6.0, "O*": 0.96, "Ir(C2H4)*": 0.19, "H*": 0.15}, "most_limiting_step": "CH3C(O)O* → CH2C(O)O* + H*, in the dose and purge of O3. Its barrier on the bare face is 1.30 eV. Made ten times faster both ways, it raises the growth a few cycles later from 0.028 to 0.091, the most of 43 tried that pile up no residue. Over the last 20 of 200 more cycles the mean growth is 0.17 with that haste, and 0.028 without."}}, "r²SCAN+rVV10": {"outcomes": {"50 °C": "no growth of Ir", "75 °C": "no growth of Ir, with solid C favoured", "100 °C": "no growth of Ir", "125 to 400 °C": "self-limited growth", "425 to 575 °C": "unlimited growth, with solid C favoured", "600 to 650 °C": "etching"}, "°C": [100, 150, 200, 250, 300, 350, 400], "Ir in a cycle": [0.14, 1.4, 1.5, 1.6, 1.6, 1.7, 1.8], "Ir from the precursor alone, with no sink for its carbon": [0.016, 0, 0, 0, 0.021, 0.11, 0.4], "Ir from the precursor alone, if its residues can form solids, and its carbon graphite, with no barrier": [0.017, 0.031, 0.45, 4.9, 44, 300, 1600], "atoms a nm² in a cycle with longer doses of Ir(C2H4)2(acac)": {"375 °C": {"times as long": [1, 10, 100], "Ir": [1.7, 3.1, 16]}, "400 °C": {"times as long": [1, 10, 100], "Ir": [1.8, 4.5, 30]}}, "C left in broken ligands by its first dose": [11, 11, 11, 9.8, 10, 9.6, 8.7], "at_100_°C_where_the_cycles_give_no_growth": {"left_on_each_nm2": {"CH3C(O)O*": 3.6, "H*": 3.6, "O*": 2.6, "Ir(C2H4)*": 1.5}, "most_limiting_step": "CH3C(O)O* → CH2C(O)O* + H*, in the dose and purge of O3. Its barrier on the bare face is 1.21 eV. Made ten times faster both ways, it raises the growth a few cycles later from 0.14 to 0.29, the most of 43 tried that pile up no residue. Over the last 20 of 200 more cycles the mean growth is 0.31 with that haste, and 0.14 without."}}, "optB88-vdW": {"outcomes": {"50 to 100 °C": "no growth of Ir, with solid C favoured", "125 to 150 °C": "no growth of Ir", "175 to 325 °C": "self-limited growth", "350 to 400 °C": "unlimited growth, with solid C favoured", "425 to 650 °C": "etching"}, "°C": [100, 150, 200, 250, 300, 350, 400], "Ir in a cycle": [0, 0.14, 2.2, 2.9, 2.7, 2.6, 1.6], "Ir from the precursor alone, with no sink for its carbon": [0.018, 0, 0, 0.006, 0.094, 0.7, 2.2], "Ir from the precursor alone, if its residues can form solids, and its carbon graphite, with no barrier": [0.018, 0.24, 2.7, 32, 280, 1700, 7500], "earlier_cycles_that_did_grow_where_the_last_doesn't,_if_ten_or_more": {"150 °C": 14}, "C left in broken ligands by its first dose": [9.1, 9.1, 13, 14, 14, 10, 5.5], "at_150_°C_where_the_cycles_give_no_growth": {"left_on_each_nm2": {"CH3C(O)O*": 5.8, "CH*": 0.065, "O*": 0.052}, "most_limiting_step": "CH3C(O)O* → CH2C(O)O* + H*, in the dose and purge of O3. Its barrier on the bare face is 1.42 eV. Made ten times faster both ways, it raises the growth a few cycles later from 0.14 to 0.67, the most of 47 tried that pile up no residue. Over the last 20 of 200 more cycles the mean growth is 0.68 with that haste, and 0.14 without."}}, "RPBE": {"outcomes": {"50 to 650 °C": "etching"}, "°C": [100, 150, 200, 250, 300, 350, 400], "Ir in a cycle": [-1.5, -6200000, -5800000, -5500000, -5300000, -5100000, -4900000], "Ir from the precursor alone, with no sink for its carbon": [0, 0, 0, 0, 0, 0, 0], "Ir from the precursor alone, if its residues can form solids, and its carbon graphite, with no barrier": [0, 0, 0, 0, 0, 0, 0], "C left in broken ligands by its first dose": [0, 0, 0, 0, 0, 0, 0]}, "rev-vdW-DF2, if every adsorbate crowds every other": {"50 to 200 °C": "no growth of Ir, with solid IrO2 favoured", "225 to 350 °C": "self-limited growth", "375 to 400 °C": "unlimited growth, with solid C favoured", "425 to 650 °C": "etching"}}, "one_simulated_cycle": {"about": "Cycle 3 of rev-vdW-DF2's simulation at 250 °C, on each nm². Only the largest amounts are given.", "doses": [{"dose": "Ir(C2H4)2(acac)", "gases_given_off_less_taken_up": {"H2(g)": 4.9, "CO(g)": 2.1, "Ir(C2H4)2(acac)(g)": -2.1, "C2H4(g)": 2.0, "Hacac(g)": 0.31}, "left_after_its_purge": {"CH*": 6.0, "CH3C(C)O*": 1.4, "CH2C*": 0.21, "CCO*": 0.081, "CHC*": 0.08, "C*": 0.063}}, {"dose": "O3", "gases_given_off_less_taken_up": {"O2(g)": 1400000, "O3(g)": -950000, "CO2(g)": 11, "H2O(g)": 5.3, "H2(g)": 0.042}, "left_after_its_purge": {"O*": 11, "IrO3*": 0.054}}, {"dose": "H2", "gases_given_off_less_taken_up": {"H2(g)": -11, "H2O(g)": 11}, "left_after_its_purge": {}}]}, "simulated_window_up_to_400_°C": {"rev-vdW-DF2": "125 to 375 °C", "r²SCAN+rVV10": "125 to 400 °C", "optB88-vdW": "175 to 325 °C", "RPBE": "none", "agreement": "The functionals disagree on whether there is one.", "rev-vdW-DF2, if every adsorbate crowds every other": "225 to 350 °C", "rev-vdW-DF2, if the steps whose tops weren't found have no barrier": "125 to 375 °C", "what the precursor's own deposition leaves of each window if its carbon can also become graphite with no barrier": {"rev-vdW-DF2": "125 to 150 °C", "r²SCAN+rVV10": "125 to 175 °C", "optB88-vdW": "none"}, "caveat": "Within rev-vdW-DF2's window, a long dose of the precursor by itself favours solid C. It might go on decomposing on that solid, which the model can't show, so a real window may end far lower.", "solids_within_a_cycle": "At 250 °C rev-vdW-DF2 favours solid C after Ir(C2H4)2(acac), by 1.03 eV an atom; and IrO2 after O3, by 1.05 eV an atom. The model keeps such atoms on top, for another dose to remove, so a real film may be less pure, or that solid."}}